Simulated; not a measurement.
{"formula": "BaSr4Ti5O15", "space_group": "P4/mmm", "property": "large polarons", "method": {"name": "r²SCAN, by Fröhlich's model and Feynman's solution of it, from the band masses, the Born charges and the vibrations at Γ", "program": "dft", "known_error": "In our tests on six simple semiconductors and halides, the electrons' coupling lay within 20% of the value that follows from measurements in five (listed by Devreese, arXiv:cond-mat/0004497) and was half of it in CuCl (whose measured phonon we took from memory), and holes, edges of d or f bands and compounds of Pb, Bi or Po weren't tested."}, "notes": ["The remaining notes are on the crystal's structure and ground state.", "The gap in r²SCAN is typically 20 to 30% too narrow, by our tests."], "caution": "Some of these results are doubtful; see the notes after them.", "values": {"electron_frohlich_coupling": null, "electron_polaron_binding_meV": null, "electron_polaron_mass_m_e": null, "hole_frohlich_coupling": null, "hole_polaron_binding_meV": null, "hole_polaron_mass_m_e": null, "mean_longitudinal_polar_phonon_meV": null}, "structure": {"cell": {"a": 3.925, "c": 19.623}, "sites": [["Ba", "1a", 0, 0, 0], ["Sr", "2g", 0, 0, 0.2023], ["Sr", "2g", 0, 0, 0.4007], ["Ti", "1d", 0.5, 0.5, 0.5], ["Ti", "2h", 0.5, 0.5, 0.1033], ["Ti", "2h", 0.5, 0.5, 0.3015], ["O", "1c", 0.5, 0.5, 0], ["O", "2e", 0, 0.5, 0.5], ["O", "2h", 0.5, 0.5, 0.2022], ["O", "2h", 0.5, 0.5, 0.4007], ["O", "4i", 0, 0.5, 0.1046], ["O", "4i", 0, 0.5, 0.3015]], "relaxed_in": "r²SCAN", "starting_structure": "a calculated one from the Materials Project"}, "ground_state": {"method": "r²SCAN", "program": "dft", "energy_above_hull_meV_per_atom": 3, "magnetic_order": "none"}, "notes_on_the_results": {"notes": ["A vibration at Γ is imaginary, at 126i cm⁻¹, so the crystal would distort. That vibration's kinetic energy is 61% O and 36% Ti. The model can't be solved with that vibration. ε∞, which doesn't depend on the vibrations, is 5.72."]}, "run_times": {"this_property": ["r²SCAN DFPT Γ-point phonons, permittivity and Born charges with their ground state (25 atoms, 50 k-points, further k-points of its own for the field's response): 89 s on 16 vCPUs (AMD EPYC).", "r²SCAN single point with band energies, 2 runs (25 atoms, 32 k-points, bands at 49 k-points): 13 s each on 16 vCPUs (AMD EPYC).", "Together these used 31 vCPU-minutes."]}}